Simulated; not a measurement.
{"formula": "BaPu2O4", "space_group": "Fd-3m", "property": "Bader charges", "method": {"name": "r²SCAN+U (U = 1 eV on Pu), with Bader's analysis of the density", "program": "our DFT code", "known_error": "In our tests on over 100 crystals, our DFT code's and VASP's mean charges of an element differed by 0.01 e in the median, and by about 0.3 e at most, in perchlorates, where our DFT code's match a calculation with all the electrons."}, "notes": ["A Bader charge is not an oxidation state: in a salt it's usually smaller, and in an alloy it also counts how the atoms share the space.", "Our own script averages the atoms' charges, and gives any maximum of the density on a bond between two like atoms of a non-metal or metalloid to those atoms.", "The values leave out spin–orbit coupling.", "The remaining notes are on the crystal's structure and ground state.", "With spin–orbit coupling a gap in r²SCAN+U is usually too narrow, so it needn't be nearer the real one than the gap without.", "r²SCAN+U can choose the wrong magnetic order, or give one to a crystal that really has none."], "caution": "The crystal's structure or ground state is in some doubt; see the notes after the results.", "structure": {"origin_choice": 2, "cell": {"a": 10.278}, "sites": [["Ba", "8a", 0.125, 0.125, 0.125], ["Pu", "16d", 0.5, 0.5, 0.5], ["O", "32e", 0.2697, 0.2697, 0.2697]], "relaxed_in": "r²SCAN+U (U = 1 eV on Pu)", "starting_structure": "a calculated one from the Open Quantum Materials Database"}, "values": {"mean_charges_e": {"Ba": 1.54, "Pu": 2.03, "O": -1.4}, "mean_basin_volumes_Å3": {"Ba": 29.4, "Pu": 19.3, "O": 16.9}}, "ground_state": {"method": "r²SCAN+U", "program": "our DFT code", "energy_above_hull_meV_per_atom": 0, "magnetic_order": "ferromagnetic"}, "notes_on_the_results": {"notes": ["The remaining notes are on the crystal's structure and ground state.", "The ground state's moments on plutonium are the spins alone, without the orbital moments that spin–orbit coupling brings. The real moments on plutonium, and their order, may be quite different, or they may vanish."]}, "run_times": {"this_property": ["Our DFT code, r²SCAN+U single point with Bader charges (14 atoms, 6×6×6 k-mesh, spin-polarised): 1.8 min on 4 vCPUs (Intel Xeon)."]}}